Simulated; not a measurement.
{"title": "A matched pair for the selective deposition of Ru: Ru(tmm)(CO)₃, with PhPO₃H₂ as the inhibitor, on Ru(0001) and on SiOCH", "precursor": "Ru(tmm)(CO)₃ [tricarbonyl(trimethylenemethane)ruthenium]", "inhibitor": "PhPO₃H₂ [phenylphosphonic acid]", "series": ["Selective deposition: Ru(tmm)(CO)₃ [tricarbonyl(trimethylenemethane)ruthenium], after each inhibitor, on two surfaces. The first is bare Ru(0001), and the second is methylated amorphous SiO₂ (a model of SiOCH), with 2.8 Si–CH₃ and 1.4 OH per nm²"], "method": "Plane-wave PAW DFT, on periodic slabs. Learned potentials quenched any glass and proposed the poses and paths, and r²SCAN+rVV10 refined the lowest, so it gives the structures, bond lengths and charges. The other functionals' energies are single points on those structures, with hybrids only where the slab has a gap. A lower pose or path may exist, and only a few sorts of first reaction were searched. On a layer those were up to three sorts at what is left of the surface, and one attack on the inhibitor.", "known_errors": "Such calculations failed our test of whether they predict a measured selectivity. A kinetic rule, which we fixed beforehand, turned their energies into a call of growth on one surface, on the other, or with no selectivity. It was right for 22 of 50 published cases (44%), where always saying “no selectivity” is right for 25. Of the 25 selective cases it got 6 and had 3 backwards, and it called 9 of the other 25 selective. Where all the functionals agreed it was right for 19 of 38. On 24 further cases it got 11, as does that same guess. This tests the slabs, the energies and that rule together, and says nothing of any one energy's accuracy. The simpler comparisons of rates that are given here weren't tested themselves, and neither they nor the methods' agreement should be read as a forecast of whether or where a film grows. Each surface is one small, ideal patch, which is taken to stay as it is. A rate is that of the most reactive site that was found, however scarce, so a face with few such sites can seem as reactive as one with many. Steps, grain boundaries, dirt, later reactions, the precursor's decomposition in the gas and the growth of nuclei are left out, so a ratio of first steps' rates isn't a film's selectivity. This method's transition states missed our check against measurements: r²SCAN+rVV10 put 18 of 19, mostly of small molecules on silicon and metals, lower against the gas than experiments do, and was off by 0.38 eV on average (76% of their mean size, or 3.7 decades in a rate at 250 °C), and rev-vdW-DF2 by 0.30 eV (59%). A second check judged r²SCAN+rVV10's mean errors by pass marks that we fixed beforehand. Its measurements are mostly of small molecules, and its desorptions mostly of weakly bound ones, near 200 K. The 55 free-energy barriers to desorption from metals were 22% off, mostly too high, which passes, but is no better than guessing one value for all (rev-vdW-DF2 was 30% off, mostly too low, and misses). Without Au and Ag r²SCAN+rVV10's error is 32%, which would miss. The 31 on bare oxides and graphite were 18% off, which passes (rev-vdW-DF2 was 29% off, and misses). The 20 prefactors of desorption were 1.5 decades off, mostly too high, which only just passes, but is no better than guessing one value for all. The 16 free-energy barriers to a first reaction on metals were 26% off, mostly too low, which misses (rev-vdW-DF2 was 26% off, mostly too low, and misses). The 14 free-energy barriers to a layer's decomposition on metals were 51% off, mostly too high, which misses, and is no better than guessing one value for all (rev-vdW-DF2 was 50% off, and misses). The worst was four times too high, in a perfect layer that left its fragments no free site, and 3 more layers gave no value. The 10 chances that a precursor reacts at a collision were 4.2 decades off, too high in 8, which misses, and is no better than guessing one value for all (rev-vdW-DF2 was 4.0 decades off, too high in 8, and misses). About half of those references are our estimates from the dose that saturates a face, whereas the calculation is for its best site. The 12 chances that H₂ or CH₄ reacts at a collision with a metal were 1.6 decades off, too high in 12, which passes (rev-vdW-DF2 was 1.0 decades off, too high in 10, and passes). The 43 full layers' densities were 27% off, which misses. On metals the outcome was right for 42 of 43 molecules that react on heating, and 18 of 27 that leave whole, which misses. Another 5 of its slowest cases hadn't ended. No rate was checked for a precursor of Mo, Ru or Hf, on a native oxide, or for any precursor on a layer. The SiOCH slab may not be in its lowest form. ", "definitions": "Energies are electronic ones, in eV, with no zero-point term. A binding energy, a top and a reaction energy count from the surface and the molecule apart, and are negative where they lie lower. A reaction's top is its highest saddle, or what stands in for one, and its products may lie higher still. Its barrier is that top above the whole molecule's bound state, as it's given. No barrier was searched between that state and the gas or a path's start, so the desorption barrier is taken as the binding's size. A reaction's values are those of the site where its path was followed, and its product may lie lower at another. A table of the fastest reaction's rates takes each method's own fastest at each temperature. But on a layer each reaction's way in from the gas was followed too, and gives the top where it's the harder step. A layer's loss counts from the intact layer, with any co-reactant apart. It's that of one of the better-held molecules, so a weaker one may go sooner, and the last ones later. A method that has no value for it is given r²SCAN+rVV10's in the fates. Those and the uptakes are a freshly dosed layer's, before any co-reactant. A star marks what is bound to the surface, and ·H a molecule or ligand that has taken up a hydrogen.", "rates": {"about": "Rates are by transition-state theory, from each named method's energies on r²SCAN+rVV10's structures, with a value for each temperature. The spread is the range of the methods' logarithms. rev-vdW-DF2 and optB88-vdW are close kin, so their agreement shows little. Gases are ideal, with their translation, rigid rotation, symmetry number and spin. Calculated vibrations are r²SCAN+rVV10's harmonic ones, of the whole molecule and of the surface's light atoms that it engages. A small imaginary one counts as real, and any under 50 cm⁻¹ is raised to that. Estimated vibrations come from a rule of ours, which turns a gas's rigid motions into soft vibrations and is fitted to calculated ones, so their prefactors are only typical ones. On 919 calculated states, most of them outside that fit, it misses the free energy's thermal part by 12% on average (about 13-fold in a rate at 280 °C), and by far more with bulky ligands, so it's shifted to match a like calculated state where there is one. For a bulky precursor that is bonded or reacting on an insulator's layer, that shift instead comes from fits of ours to how tightly its structure is held, made on about 4,000 calculated states. With each face left out in turn, they miss those states' thermal part by 5% on average (about threefold in a rate at 250 °C). They're less sure in the most crowded states, and at a top that is no saddle. On a conductor's layer the same fits are used, and are less sure, since they were made on insulators. They're corrected there by half of their mean miss on the clean face, for that precursor or else for others. Every site is taken to cover 0.2 nm², to match the calculated one, to ignore its neighbours and to trap each molecule that strikes it while it's empty. Desorption follows from that by detailed balance. “At once” marks a constant over kT/h, about 10¹³ s⁻¹, where this theory fails and no spread is given. A reaction's rate is how fast an unreacted site is converted for good, if that were its only reaction. A product can fall back until its by-product leaves, or until a further step uses it up, which is assumed to take a second. Only the time that a site spends unreacted is counted, so a rate can exceed that step's. A layer's group that leaves as a molecule counts as lost only once it's in the gas. An H atom that splits off an arriving molecule on a metal is assumed not to return. The rate includes the wait for a molecule, so it can't exceed the collisions, and methods that all reach that limit may still differ on the barrier. Tunnelling, other conformers and a weakly bound molecule's free gliding are left out, so the spread isn't the whole error. These are single steps on an ideal face, and not rates of growth.", "celsius": [150, 250, 350], "pressures_Pa": {"precursor": 10, "inhibitor": 100}}, "surfaces": {"Ru(0001)": {"is": "bare Ru(0001)", "work_function_eV": {"r²SCAN+rVV10": 5.15}}, "SiOCH": {"is": "methylated amorphous SiO₂ (a model of SiOCH), with 2.8 Si–CH₃ and 1.4 OH per nm²", "note": "This is one patch of 1.5 nm² of one glass, whose sites differ from each other and from other patches'. It has strained small rings, and hollows about 5 Å deep. Its methyls are all on top, where a real low-k film also has them inside, and often pores.", "slab's_band_edges_from_the_vacuum_eV": {"r²SCAN+rVV10": {"highest_filled": -7.73, "lowest_empty": -1.43}, "HSE06-D3(BJ)": {"highest_filled": -8.57, "lowest_empty": -1.24}}}}, "precursor_on_the_clean_surfaces": {"Ru(0001)": {"cell": "1.01 nm², 64 atoms before the gas, 3×3 k-points and 540 eV", "doubts": ["Some of these results are doubtful; see the notes after them."], "whole_molecule": {"held_by": "10 bonds between its C and the face's Ru, 3 bonds between its Ru and the face's Ru and 1 bond between its O and the face's Ru", "shortest_distances_Å": {"its C to the face's Ru": 2.0, "its Ru to the face's Ru": 2.66, "its O to the face's Ru": 2.19}, "its_most_stretched_bond": "Ru–C, by 61%", "bader_charge_of_the_bound_molecule_e": -1.39, "binding_energy_eV": {"r²SCAN+rVV10": -4.17, "rev-vdW-DF2": -3.54, "optB88-vdW": -3.2, "spread": "0.97 eV (23%)"}, "vibrations": "calculated", "desorption": {"log10_prefactor_per_second_at_250_C": 18.9, "log10_rate_constant_per_second": {"r²SCAN+rVV10": [-32.3, -22.5, -15.8], "rev-vdW-DF2": [-24.7, -16.3, -10.7], "optB88-vdW": [-20.7, -13.1, -8.0], "spread": [11.6, 9.4, 7.8]}}}, "fastest_reaction_by_r²SCAN+rVV10_at_250_C": {"equation": "Ru(tmm)(CO)₃ → C₇H₅O₃Ru* + H*, by C–H scission", "doubts": ["Its top is the highest structure on the lowest way through all that DFT's search calculated, and may be no true saddle.", "Some of these results are doubtful; see the notes after them."], "sort": "scission of one of its C–H bonds", "lengths_at_its_top_Å": {"C–H, parting": 1.57}, "bader_charge_of_the_gas's_atoms_at_its_end_e": -1.74, "barrier_eV": {"r²SCAN+rVV10": 0.26, "rev-vdW-DF2": 0.26, "optB88-vdW": 0.31, "spread": "0.05 eV (19%)"}, "top_eV": {"r²SCAN+rVV10": -3.91, "rev-vdW-DF2": -3.27, "optB88-vdW": -2.89, "spread": "1.02 eV (26%)"}, "reaction_energy_eV": {"r²SCAN+rVV10": -4.55, "rev-vdW-DF2": -3.88, "optB88-vdW": -3.49, "spread": "1.06 eV (23%)"}, "vibrations": "calculated", "log10_prefactor_per_second_at_250_C": 13.1, "notes_on_the_results": {"doubts": ["An approximate top stands in for its transition state, so its rate is rough."]}}, "log10_rate_of_the_fastest_reaction_per_site_per_second": {"r²SCAN+rVV10": [4.2, 4.2, 4.1], "rev-vdW-DF2": [4.2, 4.2, 4.1], "optB88-vdW": [4.2, 4.2, 4.1], "spread": [0.0, 0.0, 0.0]}, "other_reactions": [{"equation": "Ru(tmm)(CO)₃ → Ru(tmm)(CO)₂* + CO*", "doubts": ["Some of these results are doubtful; see the notes after them."], "r²SCAN+rVV10": {"reaction_energy_eV": -4.26}, "notes_on_the_results": {"doubts": ["At 250 °C its product mostly falls back.", "Its top has no imaginary vibration among the atoms that were moved, so it's very flat, or needs more of the face to move.", "Its reaction energy is that of a lower form of the product, to which no way was calculated."]}}], "notes_on_the_results": {"doubts": ["The bound molecule has a bond far longer than in the gas (Ru–C, by 61%), so it's only loosely called whole. Its binding, and the barriers that count from it, are those of a molecule that has already opened or partly come apart."]}}, "SiOCH": {"cell": "1.45 nm², 109 atoms before the gas, 1×1 k-points and 540 eV", "whole_molecule": {"held_by": "1 hydrogen bond between its O and the face's H", "shortest_distances_Å": {"its O to the face's H": 2.1}, "bader_charge_of_the_bound_molecule_e": 0.0, "binding_energy_eV": {"r²SCAN+rVV10": -0.62, "rev-vdW-DF2": -0.55, "optB88-vdW": -0.78, "HSE06-D3(BJ)": -0.7, "ωB97M-V": -0.64, "spread": "0.23 eV (37%)"}, "vibrations": "calculated", "desorption": {"log10_prefactor_per_second_at_250_C": 17.4, "log10_rate_constant_per_second": {"r²SCAN+rVV10": [11.4, 12.6, "at once"], "rev-vdW-DF2": [12.3, "at once", "at once"], "optB88-vdW": [9.5, 11.0, 12.0], "HSE06-D3(BJ)": [10.5, 11.8, 12.7], "ωB97M-V": [11.2, 12.4, "at once"], "spread": [2.8, null, null]}}}, "fastest_reaction_by_r²SCAN+rVV10_at_250_C": {"equation": "O–H* + Ru(tmm)(CO)₃ → O–Ru(CO)₃(tmm·H)*", "doubts": ["Some of these results are doubtful; see the notes after them."], "sort": "addition of the face's O–H to its tmm ligand and its Ru", "lengths_at_its_top_Å": {"O–H, parting": 0.99, "H–C, forming": 1.87, "Ru–O, forming": 2.7}, "bader_charge_of_the_gas's_atoms_at_its_end_e": 0.73, "barrier_eV": {"r²SCAN+rVV10": 1.07, "rev-vdW-DF2": 1.01, "optB88-vdW": 1.0, "HSE06-D3(BJ)": 1.14, "ωB97M-V": 1.27, "spread": "0.27 eV (25%)"}, "top_eV": {"r²SCAN+rVV10": 0.46, "rev-vdW-DF2": 0.47, "optB88-vdW": 0.22, "HSE06-D3(BJ)": 0.44, "ωB97M-V": 0.63, "spread": "0.41 eV (89%)"}, "reaction_energy_eV": {"r²SCAN+rVV10": -0.94, "rev-vdW-DF2": -0.77, "optB88-vdW": -1.09, "HSE06-D3(BJ)": -0.95, "ωB97M-V": -1.05, "spread": "0.32 eV (34%)"}, "vibrations": "calculated", "log10_prefactor_per_second_at_250_C": 13.0, "notes_on_the_results": {"doubts": ["By r²SCAN+rVV10 at 250 °C its product mostly falls back, so its rate rests on the assumed further step, and would be higher if that is quicker.", "Its saddle is very loose, or another motion's.", "Its reaction energy is that of a lower form of the product, to which no way was calculated."]}}, "log10_rate_of_the_fastest_reaction_per_site_per_second": {"r²SCAN+rVV10": [-6.7, -6.1, -7.2], "rev-vdW-DF2": [-6.9, -7.6, -8.6], "optB88-vdW": [-4.0, -4.6, -6.1], "HSE06-D3(BJ)": [-6.5, -6.0, -7.2], "ωB97M-V": [-8.8, -7.3, -6.6], "spread": [4.8, 3.0, 2.5]}, "other_reactions": [{"equation": "Ru(tmm)(CO)₃ → Ru(tmm)(CO)₂* + CO", "r²SCAN+rVV10": {"reaction_energy_with_the_by_product_in_the_gas_eV": 1.17}}]}}, "inhibitor_on_the_clean_surfaces": {"Ru(0001)": {"cell": "1.01 nm², 64 atoms before the gas, 3×3 k-points and 540 eV", "whole_molecule": {"held_by": "5 bonds between its C and the face's Ru and 1 bond between its O and the face's Ru", "shortest_distances_Å": {"its C to the face's Ru": 2.13, "its O to the face's Ru": 2.17}, "its_most_stretched_bond": "C–C, by 5%", "bader_charge_of_the_bound_molecule_e": -0.63, "binding_energy_eV": {"r²SCAN+rVV10": -3.85, "rev-vdW-DF2": -3.3, "optB88-vdW": -3.03, "spread": "0.82 eV (21%)"}, "vibrations": "calculated", "desorption": {"log10_prefactor_per_second_at_250_C": 19.5, "log10_rate_constant_per_second": {"r²SCAN+rVV10": [-26.9, -18.0, -12.0], "rev-vdW-DF2": [-20.4, -12.7, -7.6], "optB88-vdW": [-17.2, -10.2, -5.4], "spread": [9.7, 7.8, 6.6]}}}, "fastest_reaction_by_r²SCAN+rVV10_at_250_C": {"equation": "PhPO₃H₂ → C₆H₆O₃P* + H*, by O–H scission", "sort": "scission of its O–H bond", "lengths_at_its_top_Å": {"O–H, parting": 1.23}, "bader_charge_of_the_gas's_atoms_at_its_end_e": -1.4, "barrier_eV": {"r²SCAN+rVV10": 0.22, "rev-vdW-DF2": 0.23, "optB88-vdW": 0.29, "spread": "0.07 eV (32%)"}, "vibrations": "calculated", "log10_prefactor_per_second_at_250_C": 12.6}, "log10_rate_of_the_fastest_reaction_per_site_per_second": {"r²SCAN+rVV10": [5.3, 5.3, 5.2], "rev-vdW-DF2": [5.3, 5.3, 5.2], "optB88-vdW": [5.3, 5.3, 5.2], "spread": [0.0, 0.0, 0.0]}, "other_reactions": [{"equation": "PhPO₃H₂ → C₆H₆O₃P* + H*, by C–H scission"}]}, "SiOCH": {"cell": "1.45 nm², 109 atoms before the gas, 1×1 k-points and 540 eV", "whole_molecule": {"held_by": "1 hydrogen bond between its O and the face's H and 2 hydrogen bonds between its H and the face's O", "shortest_distances_Å": {"its O to the face's H": 1.71, "its H to the face's O": 1.79}, "bader_charge_of_the_bound_molecule_e": -0.01, "binding_energy_eV": {"r²SCAN+rVV10": -1.43, "rev-vdW-DF2": -1.32, "optB88-vdW": -1.62, "HSE06-D3(BJ)": -1.55, "ωB97M-V": -1.46, "spread": "0.30 eV (21%)"}, "vibrations": "calculated", "desorption": {"log10_prefactor_per_second_at_250_C": 19.3, "log10_rate_constant_per_second": {"r²SCAN+rVV10": [3.3, 6.4, 8.4], "rev-vdW-DF2": [4.6, 7.4, 9.3], "optB88-vdW": [1.0, 4.5, 6.8], "HSE06-D3(BJ)": [1.9, 5.2, 7.5], "ωB97M-V": [2.9, 6.0, 8.2], "spread": [3.6, 2.9, 2.5]}}}, "fastest_reaction_by_r²SCAN+rVV10_at_250_C": {"equation": "OH* + PhPO₃H₂ → C₆H₆O₃P* + H₂O", "sort": "condensation of its O–H with the face's O–H group", "lengths_at_its_top_Å": {"O–H, parting": 1.63, "Si–O, parting": 2.16, "H–O, forming": 1.0, "Si–O, forming": 1.68}, "barrier_eV": {"r²SCAN+rVV10": 0.95, "rev-vdW-DF2": 0.96, "optB88-vdW": 1.1, "HSE06-D3(BJ)": 1.07, "ωB97M-V": 0.98, "spread": "0.15 eV (16%)"}, "the_same_with_the_product_settled_to_a_lower_form_which_the_rates_do_not_use_eV": {"r²SCAN+rVV10": -0.53, "rev-vdW-DF2": -0.45, "optB88-vdW": -0.63, "HSE06-D3(BJ)": -0.64, "ωB97M-V": -0.6, "spread": "0.19 eV (36%)"}, "vibrations": "calculated", "log10_prefactor_per_second_at_250_C": 12.4}, "log10_rate_of_the_fastest_reaction_per_site_per_second": {"r²SCAN+rVV10": [0.9, 2.0, 1.4], "rev-vdW-DF2": [0.7, 0.8, 0.4], "optB88-vdW": [-0.9, 1.6, 1.7], "HSE06-D3(BJ)": [-0.5, 1.7, 1.4], "ωB97M-V": [0.6, 2.0, 1.4], "spread": [1.8, 1.2, 1.3]}, "other_reactions": [{"equation": "PhPO₃H₂ → C₆H₆O₃P* + H*, by O–H scission, opening one of the face's Si–O bonds", "notes_on_the_results": {"doubts": ["At 250 °C its product mostly falls back.", "A path with a saddle 0.24 eV lower was passed over, for its poorer product or its other stages."]}}]}}, "inhibitor_layers": {"Ru(0001)": {"form": "a layer of PC₆H₆O₃ from PhPO₃H₂, held by C–Ru and O–Ru bonds (PhPO₃H₂ → PC₆H₆O₃* + ½ H₂)", "molecules_in_the_cell": 3, "molecules_per_nm2": 1.9, "height_Å": 4.5, "bonds_to_the_face": {"O–Ru": {"for_each_molecule": 2.0, "mean_Å": 2.13}, "C–Ru": {"for_each_molecule": 4.0, "mean_Å": 2.23}}, "share_of_the_face_hidden_from_above": 0.87, "widest_opening_from_above_Å": 1.6, "widest_opening_with_one_missing_Å": 6.7, "energy_of_adding_the_first_eV": {"r²SCAN+rVV10": -4.53, "rev-vdW-DF2": -3.95, "optB88-vdW": -3.72, "spread": "0.81 eV (18%)"}}, "SiOCH": {"form": "a layer of PC₆H₆O₃ from PhPO₃H₂, held by O–Si bonds, in place of some of the face's OH (PhPO₃H₂ + OH* → PC₆H₆O₃* + H₂O)", "doubts": ["Some of these results are doubtful; see the notes after them."], "molecules_in_the_cell": 1, "molecules_per_nm2": 0.7, "height_Å": 3.5, "bonds_to_the_face": {"O–Si": {"for_each_molecule": 1.0, "mean_Å": 1.63}}, "share_of_the_face_hidden_from_above": 0.3, "widest_opening_from_above_Å": 8.3, "face's_protons_left_in_the_cell": {"O–H": 1}, "energy_of_adding_the_first_eV": {"r²SCAN+rVV10": -0.48, "rev-vdW-DF2": -0.44, "optB88-vdW": -0.62, "HSE06-D3(BJ)": -0.62, "ωB97M-V": -0.56, "spread": "0.18 eV (38%)"}, "loss_by_heat": {"equation": "C₆H₆O₃P* + H* → C₆H₆ + HO₃P*", "doubts": ["Some of these results are doubtful; see the notes after them."], "top_eV": {"r²SCAN+rVV10": 3.19, "rev-vdW-DF2": 2.98, "optB88-vdW": 3.04, "HSE06-D3(BJ)": 3.43, "ωB97M-V": 3.43, "spread": "0.45 eV (14%)"}, "reaction_energy_with_the_by_product_in_the_gas_eV": {"r²SCAN+rVV10": 2.1, "rev-vdW-DF2": 1.67, "optB88-vdW": 1.73, "HSE06-D3(BJ)": 2.21, "ωB97M-V": 2.15, "spread": "0.54 eV (26%)"}, "vibrations": "calculated and estimated", "log10_rate_per_molecule_per_second": {"r²SCAN+rVV10": [-25.0, -17.6, -12.6], "rev-vdW-DF2": [-22.5, -15.7, -11.0], "optB88-vdW": [-23.2, -16.2, -11.4], "HSE06-D3(BJ)": [-27.9, -20.0, -14.6], "ωB97M-V": [-28.0, -20.0, -14.7], "spread": [5.5, 4.3, 3.7]}, "notes_on_the_results": {"doubts": ["A stretch of its way has no located saddle, and a higher one may lie there.", "Its top has no imaginary vibration among the atoms that were moved, so it's very flat, or needs more of the face to move.", "Bonds other than its own changed too, and the energies include that."]}}, "notes_on_the_results": {"doubts": ["The layer that we call full hides 30% of the face, not counting the face's own groups, and has an opening 8.3 Å wide. Molecules in another form might fill that."]}}}, "precursor_on_a_full_layer": {"Ru(0001)": {"cell": "1.57 nm², with 148 atoms in the slab and its layer, 2×2 k-points and a cutoff of 540 eV", "whole_molecule": {"held_by": "no bond or hydrogen bond, going by distances", "shortest_distances_Å": {"its O to an inhibitor's H": 2.49}, "height_of_its_Ru_above_the_undisturbed_layer's_highest_heavy_atom_Å": 1.9, "bader_charge_of_the_bound_molecule_e": -0.02, "binding_energy_eV": {"r²SCAN+rVV10": -0.67, "rev-vdW-DF2": -0.55, "optB88-vdW": -0.75, "spread": "0.20 eV (30%)"}, "vibrations": "estimated", "desorption": {"log10_prefactor_per_second_at_250_C": 17.6, "log10_rate_constant_per_second": {"r²SCAN+rVV10": [10.9, 12.2, 13.0], "rev-vdW-DF2": [12.4, "at once", "at once"], "optB88-vdW": [9.9, 11.4, 12.4], "spread": [2.5, null, null]}}}, "fastest_reaction_by_r²SCAN+rVV10_at_250_C": {"equation": "[C₆H₆O₃P]* + Ru(tmm)(CO)₃ → [C₆H₆O₃P]Ru(tmm)(CO)₂* + CO, where the inhibitor's group is in square brackets", "sort": "an attack at a lone pair of the inhibitor's O", "lengths_at_its_top_Å": {"Ru–C, parting": 2.66, "Ru–O, forming": 2.62}, "barrier_eV": {"r²SCAN+rVV10": 1.69, "rev-vdW-DF2": 1.64, "optB88-vdW": 1.63, "spread": "0.06 eV (4%)"}, "reaction_energy_with_the_by_product_in_the_gas_eV": {"r²SCAN+rVV10": 0.96, "rev-vdW-DF2": 1.07, "optB88-vdW": 0.88, "spread": "0.19 eV (20%)"}, "desorption_barrier_of_the_by_product_eV": {"r²SCAN+rVV10": 0.37, "rev-vdW-DF2": 0.37, "optB88-vdW": 0.42, "spread": "0.05 eV (14%)"}, "vibrations": "estimated", "log10_prefactor_per_second_at_250_C": 12.8}, "log10_rate_of_the_fastest_reaction_per_site_per_second": {"r²SCAN+rVV10": [-12.7, -10.4, -8.9], "rev-vdW-DF2": [-13.6, -11.2, -9.5], "optB88-vdW": [-11.0, -9.1, -7.7], "spread": [2.6, 2.1, 1.8]}}, "SiOCH": {"cell": "1.45 nm², with 123 atoms in the slab and its layer, 1×1 k-points and a cutoff of 540 eV", "whole_molecule": {"held_by": "no bond or hydrogen bond, going by distances", "shortest_distances_Å": {"its C to an inhibitor's H": 2.18}, "height_of_its_Ru_above_the_undisturbed_layer's_highest_heavy_atom_Å": -1.4, "bader_charge_of_the_bound_molecule_e": 0.03, "binding_energy_eV": {"r²SCAN+rVV10": -0.6, "rev-vdW-DF2": -0.49, "optB88-vdW": -0.79, "HSE06-D3(BJ)": -0.71, "ωB97M-V": -0.67, "spread": "0.30 eV (50%)"}, "vibrations": "estimated", "desorption": {"log10_prefactor_per_second_at_250_C": 17.6, "log10_rate_constant_per_second": {"r²SCAN+rVV10": [11.7, 12.8, "at once"], "rev-vdW-DF2": ["at once", "at once", "at once"], "optB88-vdW": [9.4, 11.0, 12.0], "HSE06-D3(BJ)": [10.4, 11.8, 12.7], "ωB97M-V": [10.9, 12.2, 13.0]}}}, "fastest_reaction_by_r²SCAN+rVV10_at_250_C": {"equation": "Ru(tmm)(CO)₃ → Ru(tmm)(CO)₂* + CO", "sort": "loss of its CO to the gas", "lengths_at_its_top_Å": {"Ru–C, parting": 2.87, "Ru–O, forming": 2.78}, "barrier_eV": {"r²SCAN+rVV10": 1.79, "rev-vdW-DF2": 1.76, "optB88-vdW": 1.68, "HSE06-D3(BJ)": 1.83, "ωB97M-V": 1.61, "spread": "0.22 eV (12%)"}, "reaction_energy_with_the_by_product_in_the_gas_eV": {"r²SCAN+rVV10": 1.2, "rev-vdW-DF2": 1.27, "optB88-vdW": 0.97, "HSE06-D3(BJ)": 1.12, "ωB97M-V": 0.84, "spread": "0.43 eV (36%)"}, "desorption_barrier_of_the_by_product_eV": {"r²SCAN+rVV10": 0.23, "rev-vdW-DF2": 0.21, "optB88-vdW": 0.32, "HSE06-D3(BJ)": 0.27, "ωB97M-V": 0.25, "spread": "0.11 eV (48%)"}, "vibrations": "estimated", "log10_prefactor_per_second_at_250_C": 13.2}, "log10_rate_of_the_fastest_reaction_per_site_per_second": {"r²SCAN+rVV10": [-15.3, -12.5, -10.6], "rev-vdW-DF2": [-16.2, -13.2, -11.1], "optB88-vdW": [-11.7, -9.6, -8.1], "HSE06-D3(BJ)": [-14.5, -11.9, -10.0], "ωB97M-V": [-12.3, -10.1, -8.5], "spread": [4.5, 3.6, 3.0]}, "other_reactions": [{"equation": "O–H* + Ru(tmm)(CO)₃ → O–Ru(CO)₃(tmm·H)*", "notes_on_the_results": {"doubts": ["At 250 °C its product mostly falls back."]}}, {"equation": "[C₆H₆O₃P]* + Ru(tmm)(CO)₃ → [C₆H₆O₃P]Ru(tmm)(CO)₂* + CO, where the inhibitor's group is in square brackets", "doubts": ["Some of these results are doubtful; see the notes after them."], "r²SCAN+rVV10": {"reaction_energy_with_the_by_product_in_the_gas_eV": 0.73}, "notes_on_the_results": {"doubts": ["Its saddle wasn't followed down to the reactants and the products."]}}]}}, "precursor_on_a_layer_with_one_molecule_missing": {"Ru(0001)": {"cell": "1.57 nm², with 132 atoms in the slab and its layer, 2×2 k-points and a cutoff of 540 eV", "not_searched": ["No further reaction was searched, since in the learned potential the precursor reacts freely with the face itself."], "whole_molecule": {"held_by": "bonding of its C to the face's Ru, bonding of its Ru to the face's Ru, bonding of its O to the face's Ru and hydrogen bonding of its O to an inhibitor's H", "shortest_distances_Å": {"its C to the face's Ru": 1.96}, "height_of_its_Ru_above_the_undisturbed_layer's_highest_heavy_atom_Å": -1.9, "bader_charge_of_the_bound_molecule_e": -1.29, "binding_energy_eV": {"r²SCAN+rVV10": -3.95, "rev-vdW-DF2": -3.36, "optB88-vdW": -3.21, "spread": "0.74 eV (19%)"}, "vibrations": "estimated", "desorption": {"log10_prefactor_per_second_at_250_C": 19.3, "log10_rate_constant_per_second": {"r²SCAN+rVV10": [-27.4, -18.5, -12.4], "rev-vdW-DF2": [-20.4, -12.8, -7.7], "optB88-vdW": [-18.7, -11.5, -6.5], "spread": [8.7, 7.0, 5.9]}}}, "fastest_reaction_by_r²SCAN+rVV10_at_250_C": {"equation": "Ru(tmm)(CO)₃ → Ru(tmm)(CO)₂* + CO*", "doubts": ["Some of these results are doubtful; see the notes after them."], "sort": "scission of its Ru–CO bond", "reaction_energy_eV": {"r²SCAN+rVV10": -4.05, "rev-vdW-DF2": -3.41, "optB88-vdW": -3.28, "spread": "0.77 eV (19%)"}, "vibrations": "estimated", "notes_on_the_results": {"doubts": ["A constrained structure stands in for its transition state, so its rate is rough. By r²SCAN+rVV10 at 250 °C its product mostly falls back, so its rate rests on the assumed further step, and would be higher if that is quicker, as when its parts move apart on the metal or one of them desorbs.", "No top was located before its product, and none is given. A constrained structure beyond that product stands in for one in its rates, which would be about the same without it."]}}, "log10_rate_of_the_fastest_reaction_per_site_per_second": {"r²SCAN+rVV10": [1.5, 1.2, 1.0], "rev-vdW-DF2": [0.8, 0.7, 0.6], "optB88-vdW": [1.0, 0.9, 0.7], "spread": [0.7, 0.5, 0.4]}}, "SiOCH": "The cell holds one molecule, so this is the clean surface."}, "comparison": {"about": "These are calculated steps on ideal slabs, and no forecast of whether or where a film grows, even where the methods agree. A rule that we built on such steps called 22 of 50 published cases of selective deposition rightly (44%), where always saying “no selectivity” gets 25. What follows comes from the same states as the rates above. The precursor's uptake is how often an empty site gains it for at least a second. Where the bound molecule stays that long, every collision is assumed to count, less any that a calculated saddle before that state turns back. Otherwise it's the collisions times the chance of its likeliest reaction that leaves its central atom there. It has a range where a product can fall back or carry that atom off, or where the whole molecule, if it ignored its neighbours, would fill most sites but leaves within a second, as the further step that uses that state up takes a second or no time. Where r²SCAN+rVV10 has a by-product leave within that second, its calculated exit is the further step, and gives no range. By our own criterion the inhibitor stays where a lone molecule takes the layer's form within 100 s at 100 Pa, and then can't return to the gas within a second. A form that loses an H to a metal, or an acidic one to a bare metallic nitride's N or a metal's adsorbed O (whose hop to the metal is assumed), stays instead unless it's over 0.2 eV uphill in free energy, with that H adsorbed or gone as H₂ at 0.1 Pa, and always where we lack the H's energy. The layer is then taken to be complete, unless heat removes one of its molecules, or takes one over the top of a scission on a metal (other than a β hydrogen's), within a second, which may only thin it, and the precursor then has no rate. Nor has it where a form that wouldn't last crosses such a top, or loses one of two fragments other than H, sooner than it returns to the gas. Otherwise, where no form stays the surface is taken to be clean, though a few molecules may still break there, and where only another form does, whose layer wasn't calculated, the precursor has no rate. A layer is full by our own cut-off on what a further molecule gains, and a missing molecule's site is as it was before the inhibitor came. Further bonds, cross-links and reactions of a molecule's leftover ligands are left out, and only a few sorts of loss were searched. A form that has given off a by-product is assumed not to return, though on a hydroxylated oxide it might, by taking a neighbouring OH's proton.", "the_inhibitor's_fate": {"Ru(0001)": {"note": "These leave out its decomposition, which has no calculated rate.", "r²SCAN+rVV10": ["stays unless it decomposes", "stays unless it decomposes", "stays unless it decomposes"], "rev-vdW-DF2": ["stays unless it decomposes", "stays unless it decomposes", "stays unless it decomposes"], "optB88-vdW": ["stays unless it decomposes", "stays unless it decomposes", "stays unless it decomposes"]}, "SiOCH": {"r²SCAN+rVV10": ["stays", "stays", "stays"], "rev-vdW-DF2": ["stays", "stays", "stays"], "optB88-vdW": ["stays", "stays", "stays"], "HSE06-D3(BJ)": ["stays", "stays", "stays"], "ωB97M-V": ["stays", "stays", "stays"]}}, "log10_of_the_precursor's_uptake_on_Ru(0001)_over_that_on_SiOCH": {"without the inhibitor": {"r²SCAN+rVV10": [11.0, 10.3, "8.9 to 11.4"], "rev-vdW-DF2": [11.2, "9.9 to 11.8", "9.0 to 12.7"], "optB88-vdW": [8.2, "7.5 to 8.8", "7.0 to 10.2"], "spread": [3.0, 3.0, 2.5]}}, "at_250_C": {"the inhibitor": "By r²SCAN+rVV10, on Ru(0001) the inhibitor stays unless it decomposes, and on SiOCH it stays. On Ru(0001) one more molecule would still lower the free energy, by about 0.5 eV, so a real layer may be denser, and may block better. On Ru(0001) no rate is given for the layer's loss by heat or H₂. On SiOCH the layer that we call full hides only 30% of the face, not counting any groups of the face's own. On SiOCH no rate is given for the layer's loss by H₂. The film's own surface is like Ru(0001), so in this model further doses of the inhibitor would fare on the film as they do there.", "without the inhibitor": "By r²SCAN+rVV10, on Ru(0001) the precursor binds by 4.2 eV and stays, and is assumed to be taken up at every collision, which is an upper limit, as any barrier on its way in is left out. On Ru(0001) its bound state already has a bond far longer than in the gas, and so is partly reacted. On SiOCH the precursor is taken up by reacting (O–H* + Ru(tmm)(CO)₃ → O–Ru(CO)₃(tmm·H)*), at about 10^-6 s⁻¹. On SiOCH that reaction may have an easier way than the one that is given, so the rate may be too low. Its calculated uptake is at least tenfold faster on Ru(0001) by all 3 methods."}}, "run_times": {"about": "Measured hours of all the calculations that this pair draws on, most of which other records share. A card is a GPU.", "programs": ["dft", "dft", "PET-MAD-S 1.6.0", "simple-dftd3 1.7"], "r²SCAN+rVV10": {"core_hours": 1519.83}, "rev-vdW-DF2": {"core_hours": 186.24}, "optB88-vdW": {"core_hours": 191.74}, "HSE06-D3(BJ)": {"core_hours": 45.49, "card_hours": 0.05}, "ωB97M-V": {"core_hours": 120.23, "card_hours": 0.1}, "searches, and other runs": {"core_hours": 564.98, "card_hours": 0.31}}}